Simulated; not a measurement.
{"material": "Al₀.₄₃₇₅Ga₀.₅₆₂₅As/Si₀.₀₉₃₇₅Ge₀.₉₀₆₂₅ on Ge(110)", "family": "junctions between semiconductors of different families", "design": {"substrate": "Ge", "face": "110", "first": "Al0.4375Ga0.5625As", "second": "Si0.09375Ge0.90625"}, "junction": "Al₀.₄₃₇₅Ga₀.₅₆₂₅As/Si₀.₀₉₃₇₅Ge₀.₉₀₆₂₅ on Ge(110)", "substrate": "Ge", "face": "110", "method": "VASP. Each layer is strained to the substrate's lattice and relaxed in r²SCAN+rVV10. Its band edges are HSE06's, plus the shift that spin–orbit coupling gives the valence edge in r²SCAN. A superlattice of the two, relaxed in r²SCAN, lines them up. An alloy's conduction edge is the centre of its lowest unfolded valley. Its valence edge comes from the centre of its cell's three top levels, split again by the standard three-band formula, with its parents' calculated splitting under this strain and the cell's own strength of spin–orbit coupling.", "check_against_measurements": {"summary": "Against 14 measured junctions between families, the barrier for holes missed by 0.38 eV on average and by up to 0.75. Ten have germanium or its tin alloy as one side, six of them from one laboratory, and all ten steps came out too large in size. Only two join a III–V to a II–VI, and both came out about 0.2 eV too small. The other two, with silicon and copper chloride, came out 0.6 eV too small, and silicon-rich layers were left out of these rules after that was seen. Ten were measured on (001), where the offset depends on the interface's make-up, and all were calculated on (110). Barriers for electrons missed by 0.34 on average, their changes were no better than predicting none, and the gaps weren't scored.", "properties": {"barrier for holes": {"bar": "missed, with values 0.38 eV off on average against a bar of 0.34, though its error in a change is 0.17 where predicting no change has 0.49", "least_change_taken_as_resolved": "0.65 eV"}}, "failed": {"barrier for electrons": "an error in a change of 0.34 eV, against a bar of 0.17 and 0.33 for predicting no change"}}, "limits": "The atoms are at rest and the interfaces abrupt. Each layer is taken as coherent and uniform, whether or not it could be grown so. This method's gaps are mostly too small, by up to about 0.3 eV in cubic III–V compounds, 0.5 in cubic II–VI ones and 0.9 in ZnO, so it can close a narrow gap that is really open. Real interfaces between families mix and dope each other, which is left out. Against the centre of the top levels in cells of 256 atoms, in r²SCAN without spin–orbit coupling, an alloy's valence edge was mostly within 0.04 eV, but up to 0.12 too low in alloys of very unlike anions, whose highest, partly localised level lay up to 0.18 above it. The small cell also mixes the valleys, so the conduction edge can lie 0.3 eV above the cell's lowest level, and is then uncertain by about 0.1.", "definition": "A barrier is the step in energy that a carrier meets in passing from the first layer into the second, as the mean of the superlattice's two interfaces. For electrons it is the second layer's conduction edge less the first's, and for holes the first layer's valence edge less the second's.", "barriers_eV": {"HSE06": {"electrons": -0.348, "holes": -0.851}, "HSE06 with spin–orbit coupling": {"electrons": -0.348, "holes": -0.827}}, "alignment_as_calculated": "of type I, with both carriers in the second layer, though its smaller barrier is near enough to zero for the method's error to change the type", "first_layer": {"material": "Al0.4375Ga0.5625As", "cell": "one special quasirandom structure of 32 atoms", "unstrained_a_by_Vegards_law_A": 5.657, "mean_strain_in_plane_percent": -0.12, "strain_along_growth_axis_percent": 0.05, "mean_tensile_stress_in_plane_GPa": -0.3, "mean_bond_lengths_A": {"Al–As": 2.448, "Ga–As": 2.448}, "band_gap_eV": {"HSE06": 2.024, "HSE06 with spin–orbit coupling": 1.923}, "HSE06_valleys_above_conduction_edge_eV": {"Γ": [0.0], "X": [0.03, 0.03, 0.01], "Δ": [0.09, 0.09, 0.07], "L": [0.17, 0.17, 0.17, 0.17]}, "splitting_of_top_two_valence_bands_from_its_parents_under_this_strain_eV": 0.01, "small_cells_own_highest_level_above_the_valence_edge_eV": -0.002, "structure_before_relaxing": {"cell_A": [[7.99, 0.0, 0.0], [0.0, 11.3, 0.0], [0.0, 0.0, 8.006]], "symbols": ["Al", "As", "Al", "As", "Ga", "As", "Ga", "As", "Al", "As", "Al", "As", "Ga", "As", "Al", "As", "Al", "As", "Ga", "As", "Ga", "As", "Ga", "As", "Ga", "As", "Al", "As", "Ga", "As", "Ga", "As"], "positions_A": [[0.0, 0.0, 1.001], [0.0, 1.412, 3.002], [1.998, 2.825, 3.002], [1.998, 4.238, 1.001], [0.0, 0.0, 5.004], [0.0, 1.412, 7.005], [1.998, 2.825, 7.005], [1.998, 4.238, 5.004], [0.0, 5.65, 1.001], [0.0, 7.062, 3.002], [1.998, 8.475, 3.002], [1.998, 9.888, 1.001], [0.0, 5.65, 5.004], [0.0, 7.062, 7.005], [1.998, 8.475, 7.005], [1.998, 9.888, 5.004], [3.995, 0.0, 1.001], [3.995, 1.412, 3.002], [5.993, 2.825, 3.002], [5.993, 4.238, 1.001], [3.995, 0.0, 5.004], [3.995, 1.412, 7.005], [5.993, 2.825, 7.005], [5.993, 4.238, 5.004], [3.995, 5.65, 1.001], [3.995, 7.062, 3.002], [5.993, 8.475, 3.002], [5.993, 9.888, 1.001], [3.995, 5.65, 5.004], [3.995, 7.062, 7.005], [5.993, 8.475, 7.005], [5.993, 9.888, 5.004]]}, "structure_after_relaxing": {"cell_A": [[7.99, 0.0, 0.0], [0.0, 11.3, 0.0], [0.0, 0.0, 8.004]], "symbols": ["Al", "As", "Al", "As", "Ga", "As", "Ga", "As", "Al", "As", "Al", "As", "Ga", "As", "Al", "As", "Al", "As", "Ga", "As", "Ga", "As", "Ga", "As", "Ga", "As", "Al", "As", "Ga", "As", "Ga", "As"], "positions_A": [[-0.002, -0.001, 1.0], [0.001, 1.414, 3.0], [1.999, 2.826, 3.004], [1.996, 4.236, 1.001], [-0.002, 0.004, 5.004], [-0.0, 1.414, 7.005], [1.999, 2.828, 7.0], [1.998, 4.238, 5.002], [-0.0, 5.65, 0.999], [0.001, 7.061, 3.001], [1.997, 8.475, 3.002], [1.998, 9.887, 1.001], [-0.001, 5.65, 5.004], [0.001, 7.063, 7.004], [1.996, 8.479, 7.003], [1.999, 9.888, 5.002], [3.996, -0.001, 1.0], [3.995, 1.412, 3.001], [5.991, 2.825, 3.004], [5.995, 4.235, 1.0], [3.997, 0.005, 5.004], [3.995, 1.413, 7.005], [5.991, 2.826, 7.0], [5.993, 4.237, 5.002], [3.997, 5.646, 0.999], [3.995, 7.062, 3.003], [5.994, 8.471, 3.001], [5.993, 9.886, 1.001], [3.997, 5.648, 5.004], [3.994, 7.063, 7.002], [5.992, 8.474, 7.001], [5.992, 9.886, 5.001]]}}, "second_layer": {"material": "Si0.09375Ge0.90625", "cell": "one special quasirandom structure of 32 atoms", "unstrained_a_by_Vegards_law_A": 5.63, "mean_strain_in_plane_percent": 0.36, "strain_along_growth_axis_percent": -0.21, "mean_tensile_stress_in_plane_GPa": 0.7, "mean_bond_lengths_A": {"Ge–Ge": 2.449, "Si–Ge": 2.413, "Si–Si": 2.373}, "band_gap_eV": {"HSE06": 0.825, "HSE06 with spin–orbit coupling": 0.749}, "HSE06_valleys_above_conduction_edge_eV": {"L": [0.02, 0.0, 0.06, 0.07], "Δ": [0.18, 0.18, 0.19], "Γ": [0.26], "X": [0.32, 0.34, 0.31]}, "splitting_of_top_two_valence_bands_from_its_parents_under_this_strain_eV": 0.029, "small_cells_own_highest_level_above_the_valence_edge_eV": 0.006, "structure_before_relaxing": {"cell_A": [[7.99, 0.0, 0.0], [0.0, 11.3, 0.0], [0.0, 0.0, 7.945]], "symbols": ["Si", "Si", "Ge", "Ge", "Ge", "Ge", "Si", "Ge", "Ge", "Ge", "Ge", "Ge", "Ge", "Ge", "Ge", "Ge", "Ge", "Ge", "Ge", "Ge", "Ge", "Ge", "Ge", "Ge", "Ge", "Ge", "Ge", "Ge", "Ge", "Ge", "Ge", "Ge"], "positions_A": [[0.0, 0.0, 0.993], [0.0, 1.412, 2.979], [1.998, 2.825, 2.979], [1.998, 4.238, 0.993], [0.0, 0.0, 4.966], [0.0, 1.412, 6.952], [1.998, 2.825, 6.952], [1.998, 4.238, 4.966], [0.0, 5.65, 0.993], [0.0, 7.062, 2.979], [1.998, 8.475, 2.979], [1.998, 9.888, 0.993], [0.0, 5.65, 4.966], [0.0, 7.062, 6.952], [1.998, 8.475, 6.952], [1.998, 9.888, 4.966], [3.995, 0.0, 0.993], [3.995, 1.412, 2.979], [5.993, 2.825, 2.979], [5.993, 4.238, 0.993], [3.995, 0.0, 4.966], [3.995, 1.412, 6.952], [5.993, 2.825, 6.952], [5.993, 4.238, 4.966], [3.995, 5.65, 0.993], [3.995, 7.062, 2.979], [5.993, 8.475, 2.979], [5.993, 9.888, 0.993], [3.995, 5.65, 4.966], [3.995, 7.062, 6.952], [5.993, 8.475, 6.952], [5.993, 9.888, 4.966]]}, "structure_after_relaxing": {"cell_A": [[7.99, 0.0, 0.0], [0.0, 11.3, 0.0], [0.0, 0.0, 7.946]], "symbols": ["Si", "Si", "Ge", "Ge", "Ge", "Ge", "Si", "Ge", "Ge", "Ge", "Ge", "Ge", "Ge", "Ge", "Ge", "Ge", "Ge", "Ge", "Ge", "Ge", "Ge", "Ge", "Ge", "Ge", "Ge", "Ge", "Ge", "Ge", "Ge", "Ge", "Ge", "Ge"], "positions_A": [[0.004, 0.025, 1.015], [0.001, 1.393, 2.954], [1.967, 2.795, 2.975], [1.994, 4.211, 0.97], [0.004, 0.026, 4.944], [0.027, 1.415, 6.98], [1.993, 2.818, 6.956], [1.989, 4.205, 4.988], [0.005, 5.642, 0.989], [0.005, 7.058, 2.98], [1.993, 8.479, 2.976], [1.966, 9.918, 0.998], [0.005, 5.641, 4.97], [-0.0, 7.065, 6.952], [1.988, 8.486, 6.957], [1.992, 9.895, 4.962], [3.99, 0.004, 0.99], [3.995, 1.415, 2.979], [6.024, 2.794, 2.975], [5.997, 4.234, 0.996], [3.99, 0.004, 4.97], [3.968, 1.437, 6.953], [5.997, 2.817, 6.956], [6.002, 4.227, 4.962], [3.991, 5.636, 0.993], [3.991, 7.064, 2.975], [5.997, 8.479, 2.976], [6.023, 9.924, 0.994], [3.991, 5.635, 4.966], [3.995, 7.071, 6.957], [6.002, 8.486, 6.957], [5.997, 9.902, 4.967]]}}, "superlattice_before_relaxing": {"cell_A": [[7.99, 0.0, 0.0], [0.0, 11.3, 0.0], [0.0, 0.0, 31.899]], "symbols": ["Al", "As", "Al", "As", "Ga", "As", "Ga", "As", "Al", "As", "Al", "As", "Ga", "As", "Al", "As", "Al", "As", "Ga", "As", "Ga", "As", "Ga", "As", "Ga", "As", "Al", "As", "Ga", "As", "Ga", "As", "Al", "As", "Al", "As", "Ga", "As", "Ga", "As", "Al", "As", "Al", "As", "Ga", "As", "Al", "As", "Al", "As", "Ga", "As", "Ga", "As", "Ga", "As", "Ga", "As", "Al", "As", "Ga", "As", "Ga", "As", "Si", "Si", "Ge", "Ge", "Ge", "Ge", "Si", "Ge", "Ge", "Ge", "Ge", "Ge", "Ge", "Ge", "Ge", "Ge", "Ge", "Ge", "Ge", "Ge", "Ge", "Ge", "Ge", "Ge", "Ge", "Ge", "Ge", "Ge", "Ge", "Ge", "Ge", "Ge", "Si", "Si", "Ge", "Ge", "Ge", "Ge", "Si", "Ge", "Ge", "Ge", "Ge", "Ge", "Ge", "Ge", "Ge", "Ge", "Ge", "Ge", "Ge", "Ge", "Ge", "Ge", "Ge", "Ge", "Ge", "Ge", "Ge", "Ge", "Ge", "Ge", "Ge", "Ge"], "positions_A": [[7.989, 11.299, 1.0], [0.001, 1.414, 3.0], [1.999, 2.826, 3.004], [1.996, 4.236, 1.001], [7.989, 0.004, 5.004], [7.99, 1.414, 7.005], [1.999, 2.828, 7.0], [1.998, 4.238, 5.002], [7.99, 5.65, 0.999], [0.001, 7.061, 3.001], [1.997, 8.475, 3.002], [1.998, 9.887, 1.001], [7.989, 5.65, 5.004], [0.001, 7.063, 7.004], [1.996, 8.479, 7.003], [1.999, 9.888, 5.002], [3.996, 11.299, 1.0], [3.995, 1.412, 3.001], [5.991, 2.825, 3.004], [5.995, 4.235, 1.0], [3.997, 0.005, 5.004], [3.995, 1.413, 7.005], [5.991, 2.826, 7.0], [5.993, 4.237, 5.002], [3.997, 5.646, 0.999], [3.995, 7.062, 3.003], [5.994, 8.471, 3.001], [5.993, 9.886, 1.001], [3.997, 5.648, 5.004], [3.994, 7.063, 7.002], [5.992, 8.474, 7.001], [5.992, 9.886, 5.001], [7.989, 11.299, 9.004], [0.001, 1.414, 11.004], [1.999, 2.826, 11.008], [1.996, 4.236, 9.005], [7.989, 0.004, 13.008], [7.99, 1.414, 15.009], [1.999, 2.828, 15.004], [1.998, 4.238, 13.006], [7.99, 5.65, 9.003], [0.001, 7.061, 11.005], [1.997, 8.475, 11.006], [1.998, 9.887, 9.005], [7.989, 5.65, 13.008], [0.001, 7.063, 15.008], [1.996, 8.479, 15.007], [1.999, 9.888, 13.006], [3.996, 11.299, 9.004], [3.995, 1.412, 11.005], [5.991, 2.825, 11.008], [5.995, 4.235, 9.004], [3.997, 0.005, 13.008], [3.995, 1.413, 15.008], [5.991, 2.826, 15.004], [5.993, 4.237, 13.006], [3.997, 5.646, 9.003], [3.995, 7.062, 11.007], [5.994, 8.471, 11.005], [5.993, 9.886, 9.005], [3.997, 5.648, 13.008], [3.994, 7.063, 15.006], [5.992, 8.474, 15.005], [5.992, 9.886, 13.005], [0.004, 0.025, 17.023], [0.001, 1.393, 18.962], [1.967, 2.795, 18.983], [1.994, 4.211, 16.978], [0.004, 0.026, 20.951], [0.027, 1.415, 22.987], [1.993, 2.818, 22.964], [1.989, 4.205, 20.996], [0.005, 5.642, 16.997], [0.005, 7.058, 18.987], [1.993, 8.479, 18.984], [1.966, 9.918, 17.006], [0.005, 5.641, 20.978], [7.99, 7.065, 22.96], [1.988, 8.486, 22.965], [1.992, 9.895, 20.97], [3.99, 0.004, 16.997], [3.995, 1.415, 18.987], [6.024, 2.794, 18.982], [5.997, 4.234, 17.004], [3.99, 0.004, 20.978], [3.968, 1.437, 22.961], [5.997, 2.817, 22.964], [6.002, 4.227, 20.969], [3.991, 5.636, 17.001], [3.991, 7.064, 18.983], [5.997, 8.479, 18.984], [6.023, 9.924, 17.001], [3.991, 5.635, 20.974], [3.995, 7.071, 22.964], [6.002, 8.486, 22.965], [5.997, 9.902, 20.974], [0.004, 0.025, 24.968], [0.001, 1.393, 26.908], [1.967, 2.795, 26.928], [1.994, 4.211, 24.923], [0.004, 0.026, 28.897], [0.027, 1.415, 30.933], [1.993, 2.818, 30.91], [1.989, 4.205, 28.942], [0.005, 5.642, 24.942], [0.005, 7.058, 26.933], [1.993, 8.479, 26.929], [1.966, 9.918, 24.952], [0.005, 5.641, 28.923], [7.99, 7.065, 30.906], [1.988, 8.486, 30.91], [1.992, 9.895, 28.916], [3.99, 0.004, 24.943], [3.995, 1.415, 26.932], [6.024, 2.794, 26.928], [5.997, 4.234, 24.95], [3.99, 0.004, 28.923], [3.968, 1.437, 30.906], [5.997, 2.817, 30.909], [6.002, 4.227, 28.915], [3.991, 5.636, 24.947], [3.991, 7.064, 26.929], [5.997, 8.479, 26.929], [6.023, 9.924, 24.947], [3.991, 5.635, 28.919], [3.995, 7.071, 30.91], [6.002, 8.486, 30.91], [5.997, 9.902, 28.92]]}, "superlattice_after_relaxing": {"cell_A": [[7.99, 0.0, 0.0], [0.0, 11.3, 0.0], [0.0, 0.0, 31.899]], "symbols": ["Al", "As", "Al", "As", "Ga", "As", "Ga", "As", "Al", "As", "Al", "As", "Ga", "As", "Al", "As", "Al", "As", "Ga", "As", "Ga", "As", "Ga", "As", "Ga", "As", "Al", "As", "Ga", "As", "Ga", "As", "Al", "As", "Al", "As", "Ga", "As", "Ga", "As", "Al", "As", "Al", "As", "Ga", "As", "Al", "As", "Al", "As", "Ga", "As", "Ga", "As", "Ga", "As", "Ga", "As", "Al", "As", "Ga", "As", "Ga", "As", "Si", "Si", "Ge", "Ge", "Ge", "Ge", "Si", "Ge", "Ge", "Ge", "Ge", "Ge", "Ge", "Ge", "Ge", "Ge", "Ge", "Ge", "Ge", "Ge", "Ge", "Ge", "Ge", "Ge", "Ge", "Ge", "Ge", "Ge", "Ge", "Ge", "Ge", "Ge", "Si", "Si", "Ge", "Ge", "Ge", "Ge", "Si", "Ge", "Ge", "Ge", "Ge", "Ge", "Ge", "Ge", "Ge", "Ge", "Ge", "Ge", "Ge", "Ge", "Ge", "Ge", "Ge", "Ge", "Ge", "Ge", "Ge", "Ge", "Ge", "Ge", "Ge", "Ge"], "positions_A": [[7.995, 11.266, 0.987], [0.002, 1.331, 3.021], [2.001, 2.738, 2.999], [2.004, 4.162, 0.984], [7.988, -0.07, 5.023], [7.99, 1.339, 7.023], [1.999, 2.756, 6.995], [1.998, 4.163, 4.991], [7.994, 5.6, 1.006], [0.002, 6.978, 3.026], [1.999, 8.384, 3.013], [1.998, 9.832, 1.03], [7.989, 5.575, 5.025], [0.002, 6.991, 7.017], [1.996, 8.407, 7.001], [1.999, 9.813, 5.001], [3.991, 11.267, 1.0], [3.994, 1.329, 3.031], [5.99, 2.74, 3.013], [5.988, 4.189, 1.027], [3.997, -0.071, 5.026], [3.995, 1.339, 7.02], [5.991, 2.752, 7.001], [5.993, 4.163, 5.005], [3.995, 5.625, 0.966], [3.993, 6.976, 3.018], [5.992, 8.383, 3.004], [5.992, 9.843, 1.021], [3.997, 5.576, 5.019], [3.992, 6.99, 7.014], [5.992, 8.401, 6.999], [5.992, 9.81, 4.998], [7.989, 11.225, 9.022], [0.001, 1.338, 11.027], [1.999, 2.751, 11.0], [1.994, 4.161, 8.999], [7.987, -0.087, 13.028], [7.99, 1.349, 15.033], [1.996, 2.799, 15.04], [1.997, 4.153, 12.996], [7.99, 5.575, 9.009], [0.0, 6.986, 11.007], [1.997, 8.395, 10.991], [1.997, 9.814, 8.999], [7.988, 5.559, 13.002], [-0.005, 7.02, 14.973], [1.99, 8.449, 15.009], [2.0, 9.806, 12.979], [3.996, 11.223, 9.012], [3.994, 1.338, 11.007], [5.991, 2.749, 10.998], [5.996, 4.162, 8.999], [3.999, -0.081, 13.004], [3.995, 1.371, 14.979], [5.994, 2.796, 15.034], [5.993, 4.149, 12.993], [3.997, 5.571, 9.009], [3.995, 6.985, 11.013], [5.994, 8.392, 10.994], [5.993, 9.812, 9.001], [3.998, 5.566, 13.014], [4.001, 7.031, 14.994], [6.001, 8.469, 15.042], [5.991, 9.801, 12.986], [0.002, 0.058, 17.05], [-0.001, 1.478, 18.949], [1.964, 2.879, 18.995], [1.993, 4.262, 16.98], [0.004, 0.106, 20.937], [0.029, 1.492, 22.975], [1.992, 2.895, 22.972], [1.989, 4.279, 21.008], [-0.001, 5.674, 17.025], [0.004, 7.152, 18.978], [1.993, 8.576, 18.98], [1.952, 9.949, 16.959], [0.006, 5.717, 20.964], [7.99, 7.142, 22.949], [1.988, 8.565, 22.969], [1.991, 9.974, 20.974], [3.99, 0.017, 17.025], [3.995, 1.503, 18.968], [6.026, 2.88, 18.985], [5.997, 4.26, 16.971], [3.989, 0.084, 20.962], [3.966, 1.516, 22.95], [5.998, 2.893, 22.968], [6.001, 4.304, 20.974], [3.997, 5.666, 17.037], [3.991, 7.159, 18.976], [5.997, 8.569, 18.992], [6.034, 9.953, 16.976], [3.989, 5.711, 20.961], [3.995, 7.149, 22.953], [6.001, 8.565, 22.969], [5.997, 9.983, 20.981], [0.004, 0.105, 24.952], [0.002, 1.469, 26.884], [1.965, 2.871, 26.936], [1.993, 4.286, 24.93], [0.005, 0.121, 28.874], [0.038, 1.465, 30.925], [1.998, 2.857, 30.876], [1.988, 4.292, 28.947], [0.005, 5.719, 24.932], [0.005, 7.137, 26.922], [1.993, 8.56, 26.936], [1.965, 9.998, 24.955], [0.007, 5.734, 28.917], [7.989, 7.083, 30.948], [1.991, 8.496, 30.861], [1.994, 9.989, 28.92], [3.99, 0.082, 24.932], [3.994, 1.493, 26.922], [6.026, 2.87, 26.936], [5.997, 4.31, 24.955], [3.99, 0.101, 28.922], [3.958, 1.467, 30.948], [5.993, 2.842, 30.87], [6.003, 4.319, 28.919], [3.99, 5.712, 24.935], [3.991, 7.145, 26.914], [5.998, 8.56, 26.935], [6.025, 10.004, 24.951], [3.989, 5.716, 28.897], [3.996, 7.09, 30.919], [5.999, 8.498, 30.858], [5.997, 9.998, 28.923]]}, "run_times": ["r²SCAN+rVV10 relaxation of a strained layer in VASP, 2 runs (32 atoms): 601 to 2,085 s each on 16 vCPUs (AMD EPYC, Intel Xeon).", "r²SCAN and HSE06 levels of a strained layer in VASP, 2 runs (32 atoms): 1,482 to 5,006 s each on 16 vCPUs (AMD EPYC).", "r²SCAN levels of a strained layer, without and with spin–orbit coupling, in VASP, 2 runs (32 atoms): 638 to 1,039 s each on 16 vCPUs (AMD EPYC).", "r²SCAN relaxation of the superlattice in VASP (128 atoms): 1,755 s on 60 vCPUs (AMD EPYC)."]}